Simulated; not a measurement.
{"formula": "Sr4Y2Fe6O15", "space_group": "Fmm2", "property": "orbital make-up of the electronic states", "method": {"name": "r²SCAN+U (U = 2.5 eV on Fe), with Löwdin's projections of the states", "program": "our DFT code", "known_error": "In our tests on eleven compounds of Cr to Ni, VASP's U, which acts on other orbitals than our DFT code's, gave the d states 1 to 9 points more of the valence edge, in one made the lowest empty state another band's, and moved the d states' centre up by up to 0.4 eV and the anion's p down by up to 0.6 in the five where those were compared, while another choice of orbitals often changes a share by 10 to 60% of itself."}, "notes": ["Our DFT code projects the states on free atoms' orbitals, made orthogonal by Löwdin's method, and our own script averages over energy, so counts and shares are approximate.", "A shell's centre is the mean energy of the middle 80% of its filled states, over all its element's atoms, and its marks are the means around their 10% and 90% points. Its count includes its share of the bonds, so a formally empty shell has one too.", "What a shell has below the lowest energy that is counted, as in the 2s bands of N, O and F, is left out, so its count can be short.", "Energies are from the valence-band top, and states are counted down to −12 eV. A shell may have gaps between its marks, so its centre is a mean and needn't be a level. Weight in a distant band can pull a mark far out, and the centre too.", "The U lowers the filled states of the shell that it acts on and raises the empty ones, so these figures depend on its size.", "The shares of the highest filled and the lowest empty state are means over any states that are degenerate with them. Those within 0.3 eV can differ, since a flatter band nearby can outweigh that state.", "The rest of the states lies in shells that aren't named, such as most elements' outer s, or in no orbital, as between the atoms. Most metals' empty p shells aren't projected on, so their neighbours' counts and shares take in part of that weight.", "The empty d shell of Sr is projected on for the shares, and not for the counts.", "The d shells of Sr and Y are wide enough to take in part of the neighbours' states, so their weight in the filled states can be too high.", "The remaining notes are on the crystal's structure and ground state.", "In our tests on oxides, the gap in r²SCAN with a U missed measured ones by 0.5 eV on average, and was about as often too wide as too narrow.", "r²SCAN+U can choose the wrong magnetic order, or give one to a crystal that really has none.", "With a U, an order of the d orbitals can distort a crystal far more than it really does."], "caution": "The crystal's structure or ground state is in some doubt; see the notes after the results.", "structure": {"cell": {"a": 7.597, "b": 7.726, "c": 23.801}, "sites": [["Sr", "8c", 0, 0.2306, 0], ["Sr", "8c", 0, 0.2329, 0.1568], ["Y", "8c", 0, 0.2493, 0.3294], ["Fe", "8d", 0.2444, 0, 0.4107], ["Fe", "8d", 0.2445, 0, 0.5773], ["Fe", "8d", 0.245, 0, 0.7482], ["O", "4a", 0, 0, 0.0814], ["O", "4a", 0, 0, 0.2661], ["O", "4a", 0, 0, 0.383], ["O", "4a", 0, 0, 0.7776], ["O", "4a", 0, 0, 0.8964], ["O", "8b", 0.25, 0.25, 0.0775], ["O", "8b", 0.25, 0.25, 0.2704], ["O", "8b", 0.25, 0.25, 0.3892], ["O", "8d", 0.2244, 0, 0.4882], ["O", "8d", 0.2279, 0, 0.671]], "relaxed_in": "r²SCAN+U (U = 2.5 eV on Fe)", "starting_structure": "a calculated one from the Materials Project"}, "values": {"filled_shells": {"Y 4d": {"electrons_per_atom": 1.2, "centre_eV": -4.74, "lower_mark_eV": -7.1, "upper_mark_eV": -2.8}, "Fe 3d": {"electrons_per_atom": 5.9, "centre_eV": -5.55, "lower_mark_eV": -7.8, "upper_mark_eV": -1.5}, "O 2p": {"electrons_per_atom": 5.2, "centre_eV": -3.84, "lower_mark_eV": -6.4, "upper_mark_eV": -2.1}}, "shares_within_0.3_eV_of_the_valence_band_top_percent": {"Fe 3d": 78, "O 2p": 17, "Sr 4d": 2, "the rest": 2}, "shares_within_0.3_eV_of_the_conduction_band_bottom_percent": {"Fe 3d": 52, "O 2p": 16, "Y 4d": 12, "Sr 4d": 7, "the rest": 13}, "shares_of_the_highest_filled_state_percent": {"Fe 3d": 78, "O 2p": 18, "Sr 4d": 2, "the rest": 2}, "shares_of_the_lowest_empty_state_percent": {"Fe 3d": 46, "O 2p": 13, "Y 4d": 12, "Sr 4d": 9, "the rest": 19}}, "ground_state": {"method": "r²SCAN+U", "program": "our DFT code", "energy_above_hull_meV_per_atom": 63, "magnetic_order": "antiferromagnetic"}, "notes_on_the_results": {"notes": ["The remaining notes are on the crystal's structure and ground state.", "The crystal's structure is within 0.1 Å of space group Fmmm.", "The crystal's relaxation began in space group Fmmm with 27 atoms in the primitive cell, and didn't keep that symmetry.", "The lowest calculated mixture of competing phases rests on the fitted energy of Fe, with which that metal's compounds are usually off by 0.1 eV for each of its atoms, and seldom by over 0.3. Alloys and other metal-rich compounds of Fe are left out in r²SCAN+U, and one of them might lower the mixture.", "The electrons with a U may settle in several states, and this is the lowest that a search found in this cell."]}, "run_times": {"this_property": ["Our DFT code, r²SCAN+U single point with density of states, 2 runs (27 atoms, 108 k-points, 605-point k-mesh for the density of states, spin-polarised): 6.4 to 7.3 min each on 16 vCPUs (AMD EPYC).", "Of these, the runs added for the analysis of the shells (methods run: r²SCAN+U) used 1.9 vCPU-hours.", "Of these, the runs added for the analysis of the band edges (methods run: r²SCAN+U) used 1.7 vCPU-hours.", "A calculation may also rest on runs that weren't added for it."]}}